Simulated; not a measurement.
{"formula": "Pd(NH3)4Cl2·4NH3", "space_group": "P2_1/c", "property": "spin–orbit splittings at the band edges", "method": {"name": "r²SCAN with spin–orbit coupling", "program": "dft", "known_error": "In our tests on 11 semiconductors with no atom heavier than tellurium, r²SCAN's split-off energies were typically 5% under the measured ones (in Carrier and Wei, arXiv:cond-mat/0403409), while its gaps are usually too narrow, and its spin splittings have had only one test against measurement (Sakano et al., arXiv:1205.3005)."}, "notes": ["The bands, and so the gap, were made self-consistent with spin–orbit coupling, with no atom moved.", "The crystal has an inversion, which with time reversal keeps every level twofold, so no band's spins are split.", "Coordinates of k are in the reciprocal axes of the conventional cell.", "The remaining notes are on the crystal's structure and ground state.", "In a crystal of molecules, the gap in r²SCAN+rVV10 was typically 35 to 45% narrower than by G₀W₀ in our tests."], "structure": {"cell": {"a": 7.618, "b": 10.022, "c": 10.541, "beta": 127}, "sites": [["Pd", "2a", 0, 0, 0], ["N", "4e", 0.1, 0.1629, 0.9402], ["N", "4e", 0.1813, 0.5769, 0.9589], ["N", "4e", 0.2612, 0.0209, 0.2343], ["N", "4e", 0.2895, 0.6795, 0.3062], ["H", "4e", 0.0229, 0.6088, 0.8977], ["H", "4e", 0.0321, 0.7181, 0.6516], ["H", "4e", 0.1924, 0.2254, 0.0355], ["H", "4e", 0.1945, 0.1363, 0.9053], ["H", "4e", 0.2036, 0.5042, 0.0346], ["H", "4e", 0.233, 0.517, 0.8123], ["H", "4e", 0.2779, 0.6549, 0.0273], ["H", "4e", 0.29, 0.5815, 0.281], ["H", "4e", 0.3047, 0.119, 0.2625], ["H", "4e", 0.3568, 0.6814, 0.4239], ["H", "4e", 0.3905, 0.5292, 0.7506], ["H", "4e", 0.3998, 0.7253, 0.2959], ["Cl", "4e", 0.38, 0.343, 0.2768]], "relaxed_in": "r²SCAN+rVV10", "starting_structure": "a measured one from the Crystallography Open Database"}, "values": {"r²SCAN_gap_without_the_coupling_eV": 3.73, "r²SCAN_gap_with_the_coupling_eV": 3.68, "valence_top_at": "Γ", "conduction_bottom_at": "near k = (0.33, 0, −0.33)", "valence_spin_splitting_meV": 0, "valence_spin_splitting_coefficient_α_eV_Å": 0, "conduction_spin_splitting_meV": 0, "conduction_spin_splitting_coefficient_α_eV_Å": 0}, "ground_state": {"method": "r²SCAN+rVV10", "program": "dft", "energy_above_hull_meV_per_atom": 0, "magnetic_order": "none"}, "notes_on_the_results": {"notes": ["Without the coupling, neither edge is a threefold level that lies clear of the other bands, so no split-off energy is given."]}, "run_times": {"this_property": ["r²SCAN single point, 2 runs (70 atoms): 8 s (16 k-points) and 21 s (60 k-points) on 16 vCPUs (Intel Xeon).", "r²SCAN single point with band energies, 2 runs (70 atoms, 16 k-points): 11 s (bands at 16 k-points) and 19 s (bands at 69 k-points) on 16 vCPUs (AMD EPYC).", "r²SCAN+SOC single point with band energies (70 atoms, 16 k-points, with a search for the band edges over many further k-points): 43 s on 16 vCPUs (Intel Xeon).", "Together these used 27 vCPU-minutes."]}}